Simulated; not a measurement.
{"formula": "Ca2Nb2O7", "space_group": "C2/m", "property": "orbital make-up of the electronic states", "method": {"name": "r²SCAN, with Löwdin's projections of the states", "program": "our DFT code", "known_error": "In our tests on 61 crystals, our DFT code and VASP agreed within 0.05 eV on a centre and 1 point on a share nine times in ten, but another choice of orbitals often changes a share by 10 to 60% of itself, and typically moves a centre by 0.1 eV, or by 0.3 for an early metal's d and 0.7 for a metal's p."}, "notes": ["Our DFT code projects the states on free atoms' orbitals, made orthogonal by Löwdin's method, and our own script averages over energy, so counts and shares are approximate.", "A shell's centre is the mean energy of the middle 80% of its filled states, over all its element's atoms, and its marks are the means around their 10% and 90% points. Its count includes its share of the bonds, so a formally empty shell has one too.", "What a shell has below the lowest energy that is counted, as in the 2s bands of N, O and F, is left out, so its count can be short.", "Energies are from the valence-band top, and states are counted down to −12 eV. A shell may have gaps between its marks, so its centre is a mean and needn't be a level. Weight in a distant band can pull a mark far out, and the centre too.", "The shares of the highest filled and the lowest empty state are means over any states that are degenerate with them. Those within 0.3 eV can differ, since a flatter band nearby can outweigh that state.", "The rest of the states lies in shells that aren't named, such as most elements' outer s, or in no orbital, as between the atoms. Most metals' empty p shells aren't projected on, so their neighbours' counts and shares take in part of that weight.", "The empty d shell of Ca is projected on for the shares, and not for the counts.", "The d shell of Ca is wide enough to take in part of the neighbours' states, so its weight in the filled states can be too high.", "The remaining notes are on the crystal's structure and ground state.", "In a wide-gap oxide of Ti, V, Nb, Ta, Mo or W, the gap in r²SCAN is typically 0 to 15% below the measured edge of absorption, by our tests."], "structure": {"cell": {"a": 6.793, "b": 9.64, "c": 5.471, "beta": 101.02}, "sites": [["Ca", "4g", 0, 0.312, 0], ["Nb", "4i", 0.2532, 0, 0.3938], ["O", "2c", 0, 0, 0.5], ["O", "4i", 0.4321, 0, 0.7093], ["O", "8j", 0.2298, 0.1592, 0.2078]], "relaxed_in": "r²SCAN", "starting_structure": "a calculated one from the Alexandria database"}, "values": {"filled_shells": {"Nb 4d": {"electrons_per_atom": 2.6, "centre_eV": -2.75, "lower_mark_eV": -3.7, "upper_mark_eV": -1.7}, "O 2p": {"electrons_per_atom": 5.0, "centre_eV": -1.48, "lower_mark_eV": -3.1, "upper_mark_eV": -0.2}}, "shares_within_0.3_eV_of_the_valence_band_top_percent": {"O 2p": 96, "Ca 3d": 1, "Nb 4d": 1, "the rest": 2}, "shares_within_0.3_eV_of_the_conduction_band_bottom_percent": {"Nb 4d": 74, "O 2p": 18, "Ca 3d": 3, "the rest": 5}, "shares_of_the_highest_filled_state_percent": {"O 2p": 98, "the rest": 2}, "shares_of_the_lowest_empty_state_percent": {"Nb 4d": 81, "O 2p": 12, "Ca 3d": 3, "the rest": 5}}, "ground_state": {"method": "r²SCAN", "program": "our DFT code", "energy_above_hull_meV_per_atom": 30, "magnetic_order": "none"}, "notes_on_the_results": {"notes": ["The remaining notes are on the crystal's structure and ground state.", "The crystal lies 30 meV per atom above another structure of this formula, in space group Pna2_1."]}, "run_times": {"this_property": ["Our DFT code, r²SCAN single point with density of states, 2 runs (11 atoms, 5×5×5 k-mesh, 1,100-point k-mesh for the density of states): 11 to 14 s each on 16 vCPUs (AMD EPYC).", "Of these, the runs added for the analysis of the shells (methods run: r²SCAN) used 3.7 vCPU-minutes.", "Of these, the runs added for the analysis of the band edges (methods run: r²SCAN) used 2.9 vCPU-minutes.", "A calculation may also rest on runs that weren't added for it."]}}